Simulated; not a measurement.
{"formula": "C10H8N2Se", "space_group": "P-1", "property": "spin–orbit splittings at the band edges", "method": {"name": "r²SCAN with spin–orbit coupling", "program": "dft", "known_error": "In our tests on 11 semiconductors with no atom heavier than tellurium, r²SCAN's split-off energies were typically 5% under the measured ones (in Carrier and Wei, arXiv:cond-mat/0403409), while its gaps are usually too narrow, and its spin splittings have had only one test against measurement (Sakano et al., arXiv:1205.3005)."}, "notes": ["The bands, and so the gap, were made self-consistent with spin–orbit coupling, with no atom moved.", "The crystal has an inversion, which with time reversal keeps every level twofold, so no band's spins are split.", "Coordinates of k are in the reciprocal axes of the conventional cell.", "The remaining notes are on the crystal's structure and ground state.", "In a crystal of molecules, the gap in r²SCAN+rVV10 was typically 35 to 45% narrower than by G₀W₀ in our tests."], "values": {"r²SCAN_gap_without_the_coupling_eV": 3.05, "r²SCAN_gap_with_the_coupling_eV": 3.05, "valence_top_at": "near k = (0.46, −0.5, 0.33)", "conduction_bottom_at": "zone-boundary point k = (0, 0.5, 0)", "valence_spin_splitting_meV": 0, "valence_spin_splitting_coefficient_α_eV_Å": 0, "conduction_spin_splitting_meV": 0, "conduction_spin_splitting_coefficient_α_eV_Å": 0}, "structure": {"cell": {"a": 5.673, "b": 8.11, "c": 10.404, "alpha": 105.91, "beta": 105.82, "gamma": 98.24}, "sites": [["C", "2i", 0.0094, 0.4107, 0.2378], ["C", "2i", 0.052, 0.7486, 0.5705], ["C", "2i", 0.1174, 0.9143, 0.2034], ["C", "2i", 0.1862, 0.8568, 0.0835], ["C", "2i", 0.2061, 0.42, 0.3556], ["C", "2i", 0.2292, 0.6868, 0.7834], ["C", "2i", 0.2616, 0.7666, 0.6851], ["C", "2i", 0.3912, 0.7793, 0.093], ["C", "2i", 0.4349, 0.8281, 0.3367], ["C", "2i", 0.4815, 0.2355, 0.7771], ["H", "2i", 0.0417, 0.0242, 0.8014], ["H", "2i", 0.0433, 0.4779, 0.1654], ["H", "2i", 0.0721, 0.8126, 0.4935], ["H", "2i", 0.0814, 0.8729, 0.9858], ["H", "2i", 0.3207, 0.2947, 0.7627], ["H", "2i", 0.395, 0.4955, 0.3762], ["H", "2i", 0.4442, 0.8423, 0.6969], ["H", "2i", 0.4664, 0.1817, 0.5614], ["N", "2i", 0.1786, 0.342, 0.4502], ["N", "2i", 0.237, 0.9014, 0.3287], ["Se", "2i", 0.4834, 0.2951, 0.0606]], "relaxed_in": "r²SCAN+rVV10", "starting_structure": "a measured one from the Crystallography Open Database"}, "ground_state": {"method": "r²SCAN+rVV10", "program": "dft", "energy_above_hull_meV_per_atom": 255, "magnetic_order": "none"}, "notes_on_the_results": {"notes": ["Without the coupling, neither edge is a threefold level that lies clear of the other bands, so no split-off energy is given."]}, "run_times": {"this_property": ["r²SCAN single point, 2 runs (42 atoms): 7 s (24 k-points) and 15 s (96 k-points) on 16 vCPUs.", "r²SCAN single point with band energies, 3 runs (42 atoms, 24 k-points): from 10 s (bands at 45 k-points) to 16 s (bands at 61 k-points) on 16 vCPUs, summing to 40 s.", "r²SCAN+SOC single point with band energies (42 atoms, 24 k-points, with a search for the band edges over many further k-points): 20 s on 16 vCPUs (AMD EPYC).", "Together these used 22 vCPU-minutes."]}}